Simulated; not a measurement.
{"what": "The passage of one Pd atom through monolayer 1T-ZrS₂ with one S vacancy in the upper face.", "series": ["Metals through monolayer 1T-ZrS₂ with one S vacancy in the upper face (the metal changes)", "Pd through openings in monolayer 1T-ZrS₂ (the opening changes)", "Pd through sheets with one chalcogen vacancy in the upper face (the sheet changes)"], "method": "Plane-wave PAW DFT in our DFT code, with a smooth cutoff about 390 eV, Gaussian smearing of 0.01 eV, a dipole correction and a search for lower electronic states at each minimum and top. Structures, and every value that names no other method, are from r²SCAN+rVV10 on Γ alone, at its own lattice constant. The values of HSE06+rVV10, rev-vdW-DF2, RPBE are single points at those structures, and not their own minima or saddles. HSE06's rVV10 has our DFT code's own fitted damping. RPBE has no dispersion. Each value under energies includes the change that r²SCAN+rVV10 gave on a Γ-centred 3×3 k-mesh. The periodic cell is neutral, with one guest, and the sheet free-standing, with no substrate, metal film or field. Energies are static, with no zero-point or thermal terms, and with collinear spin and no spin–orbit coupling.", "search": "The learned potential PET-MAD-S 1.6 proposed the structures: it dropped the atom on up to ten spots of each face (or of one, where they're alike) and put it at 16 random places in the sheet, all within 2.7 Å of the defect's middle, and relaxed 15 ways through, of which 1 had its minima relaxed in DFT. The minima and tops given here were then relaxed in r²SCAN+rVV10, with every atom free and the cell fixed, the tops by a climbing elastic band. The atom was also dropped into the widest channel in r²SCAN+rVV10 itself. The path is the lowest over all those hops, which may be joined through copies by symmetry. Hops that looked far lower than the highest weren't climbed. No path was tried on which the atom stays behind in place of one of the sheet's, so a lower route may exist.", "lab_check": "The barriers are unchecked, as we found no measured one for a metal's passage through a known opening. Against related measurements, mostly on supported sheets or bulk crystals, r²SCAN+rVV10 missed two of our marks. Taking a top under the free atom's energy plus 0.3 eV as passable, it gave 4 of 5 reported outcomes (3 of them inferred with DFT's help), but not the only one that was blocked, Au at bilayer silica. For K on graphene it gave a binding 46% (0.46 eV) stronger, and a height just over 7% lower, than those on graphite, against marks of 25% and 7%. It met our marks on 6 bond lengths in graphene's holes (1.2% off on average; 4 are EXAFS fits of N-doped carbon powders) and on adatoms' sites and magnetism (5 of 6 right, but not Co's site).", "known_errors": "The search can miss a lower path or minimum. A second one, with other random starts and twice the effort, moved 5 of 58 random cases' barriers by over 0.1 eV: one down by 0.4 eV (53%), and four up by 8 to 14%. Another learned potential led DFT to a barrier over 0.1 eV lower in 2 of 27 (by 4 to 5%), and to such a deeper minimum in 1 of 28 (by 7% of its binding). Cells about twice as large moved 10 barriers by 0.05 eV on average (1.5% of their mean, but 45% of the smallest), and their binding energies by up to 7%, though the cases that depend most on the k-mesh weren't among them. In 4 cases VASP, on the same structures, differed by up to 0.02 eV in the barrier (at most 8%) and up to 0.13 eV in the binding energy (29% of that one).", "definitions": "A minimum counts if the guest has pulled none of the sheet's atoms from its place and lies within 3.5 Å of the defect's axis, or else only where no other was found. A landing is the lowest such one that an atom dropped from that side relaxed into, which can lie within the sheet, or at which the proposed paths stopped at over 1.9 Å from the middle on that side, if the way from there has the same top. A barrier is the path's top over that landing, so it leaves out the energy to get away again afterwards. The binding energy is the free atom's and the empty sheet's, less that of the deepest minimum that counts, which needn't lie on the path. A height is over the sheet's middle plane, as that lies about the atom. The solid metal is fcc Pd.", "empty_sheet": {"cell": "Zr16S31", "unstrained_lattice_constant_A": 3.678, "faces_are_alike": false, "widest_straight_channel_radius_to_the_nuclei_A": 2.06, "cell_moment_muB": {"r²SCAN+rVV10": 0.0, "HSE06+rVV10": 0.0, "rev-vdW-DF2": 0.0, "RPBE": 0.0}, "highest_filled_and_lowest_empty_level_from_the_upper_vacuum_eV": {"r²SCAN+rVV10": [-5.3, -5.15], "HSE06+rVV10": [-5.33, -5.0]}, "about": "This is the lowest form that was found from starts near the plain cut. One whose atoms have hopped to other sites could be lower.", "largest_move_as_the_opening_relaxed_A": 0.44}, "free_atom_moment_muB": {"r²SCAN+rVV10": 0.0, "HSE06+rVV10": 0.0, "rev-vdW-DF2": 0.0, "RPBE": 0.0}, "energies": {"barrier_from_above_eV": {"r²SCAN+rVV10": 2.09, "HSE06+rVV10": 1.99, "rev-vdW-DF2": 1.84, "RPBE": 1.96}, "barrier_from_below_eV": {"r²SCAN+rVV10": 1.37, "HSE06+rVV10": 1.27, "rev-vdW-DF2": 1.31, "RPBE": 1.52}, "binding_energy_eV": {"r²SCAN+rVV10": 4.75, "HSE06+rVV10": 4.28, "rev-vdW-DF2": 4.24, "RPBE": 3.27}, "top_over_the_free_atom_eV": {"r²SCAN+rVV10": -2.66, "HSE06+rVV10": -2.29, "rev-vdW-DF2": -2.4, "RPBE": -1.31}, "deepest_minimum_over_the_solid_metal_eV": {"r²SCAN+rVV10": -0.31}, "top_over_the_solid_metal_eV": {"r²SCAN+rVV10": 1.78}, "deepest_minimum_over_an_adatom_on_the_perfect_sheet_eV": {"r²SCAN+rVV10": -0.8, "HSE06+rVV10": -0.78, "rev-vdW-DF2": -0.56, "RPBE": -0.47}, "top_over_an_adatom_on_the_perfect_sheet_eV": {"r²SCAN+rVV10": 1.29, "HSE06+rVV10": 1.22, "rev-vdW-DF2": 1.28, "RPBE": 1.49}}, "agreement": {"barrier_from_above": "The 4 functionals span 0.25 eV (12% of r²SCAN+rVV10's value), and agree on the sign.", "binding_energy": "The 4 functionals span 1.48 eV (31% of r²SCAN+rVV10's value), and agree on the sign.", "top_over_the_free_atom": "The 4 functionals span 1.35 eV (51% of r²SCAN+rVV10's value), and agree on the sign."}, "rates": {"about": "log₁₀ of the passages a second of an atom at the upper landing, by Arrhenius's law with an assumed, and not calculated, attempt frequency of 10¹³ per second. It leaves out getting away on the far side, and the atom's leaving by easier ways.", "at_100_C": {"r²SCAN+rVV10": -15.2, "HSE06+rVV10": -13.9, "rev-vdW-DF2": -11.9, "RPBE": -13.5, "spread_in_decades": 3.4}, "at_400_C": {"r²SCAN+rVV10": -2.6, "HSE06+rVV10": -1.9, "rev-vdW-DF2": -0.8, "RPBE": -1.7, "spread_in_decades": 1.9}}, "landing_from_above": {"height_A": 1.56, "nearest_neighbours_A": {"Zr": [2.68, 2.68, 2.68]}, "guest_hirshfeld_moment_muB": 0.0, "guest_bader_charge_e": -0.74, "largest_move_of_a_sheet_atom_A": 0.34, "cell_moment_muB": {"r²SCAN+rVV10": 0.0, "HSE06+rVV10": 0.0, "rev-vdW-DF2": 0.0, "RPBE": 0.0}, "highest_filled_and_lowest_empty_level_from_the_upper_vacuum_eV": {"r²SCAN+rVV10": [-6.38, -5.11], "HSE06+rVV10": [-6.56, -4.96]}}, "landing_from_below": {"height_A": -1.63, "nearest_neighbours_A": {"S": [2.32, 2.32, 2.32], "Zr": [2.81, 2.81, 2.82]}, "guest_hirshfeld_moment_muB": 0.0, "guest_bader_charge_e": -0.15, "largest_move_of_a_sheet_atom_A": 0.29, "cell_moment_muB": {"r²SCAN+rVV10": 0.0, "HSE06+rVV10": 0.0, "rev-vdW-DF2": 0.0, "RPBE": 0.0}, "highest_filled_and_lowest_empty_level_from_the_upper_vacuum_eV": {"r²SCAN+rVV10": [-5.34, -5.15], "HSE06+rVV10": [-5.37, -4.99]}}, "top_of_the_path": {"height_A": -0.07, "nearest_neighbours_A": {"S": [2.49, 2.49, 2.49], "Zr": [2.58, 2.58, 2.58]}, "guest_hirshfeld_moment_muB": 0.0, "guest_bader_charge_e": -0.23, "largest_move_of_a_sheet_atom_A": 0.14, "cell_moment_muB": {"r²SCAN+rVV10": 0.0, "HSE06+rVV10": 0.0, "rev-vdW-DF2": 0.0, "RPBE": 0.0}, "about_the_moments": "On the finer k-mesh r²SCAN+rVV10 gives the cell 0.44 μB, so these moments, and the splitting of any levels, come partly from the coarser one.", "highest_filled_and_lowest_empty_level_from_the_upper_vacuum_eV": {"r²SCAN+rVV10": [-5.39, -5.18], "HSE06+rVV10": [-5.43, -5.02]}, "energy_of_bending_the_sheet_alone_eV": 0.48}, "path": {"about": "From above to below, in r²SCAN+rVV10, without the finer mesh. Energies count from the landing from above, and the images' include the smearing's entropy.", "steps": [{"minimum_eV": 0.0, "height_A": 1.56, "nearest_neighbours_A": {"Zr": [2.68, 2.68, 2.68]}}, {"hop": "climbed", "top_eV": 1.94, "images_height_A": [1.56, 1.37, 0.97, 0.51, -0.07, -0.76, -1.33, -1.63], "images_eV": [0.0, 0.15, 1.1, 1.79, 1.94, 1.3, 0.71, 0.58], "images_cell_moment_muB": [0, 0, 0, 0, 0, 0, 0, 0]}, {"minimum_eV": 0.58, "height_A": -1.63, "nearest_neighbours_A": {"S": [2.32, 2.32, 2.32], "Zr": [2.81, 2.81, 2.82]}}], "crosses_this_far_from_the_axis_A": 0.0}, "structures": {"about": "Cartesian positions in Å, from r²SCAN+rVV10, of the guest and of 24 of the sheet's atoms about its way.", "cell": [[14.714, 0.0, 0.0], [-7.357, 12.742, 0.0], [0.0, 0.0, 17.0]], "empty": ["Zr -2.12 1.22 -0.30", "S -1.79 -1.03 -1.42", "S -1.84 3.08 1.37", "S -3.85 2.22 -1.59", "Zr 0.00 -2.44 -0.30", "S 1.75 -3.13 1.37", "S 0.00 -4.44 -1.59", "Zr 2.12 1.22 -0.30", "S 3.59 0.05 1.37", "S 1.79 -1.03 -1.42", "Zr 0.00 4.25 0.01", "S 1.84 3.08 1.37", "S 0.00 2.06 -1.42", "S -1.85 5.32 -1.41", "Zr 3.68 -2.12 0.01", "S 3.68 -4.26 -1.41", "S 5.53 -1.05 -1.41", "S 3.85 2.22 -1.59", "S 1.85 5.32 -1.41", "S -3.59 0.05 1.37", "S -5.53 -1.05 -1.41", "Zr -3.68 -2.12 0.01", "S -1.75 -3.13 1.37", "S -3.68 -4.26 -1.41"], "landing_from_above": ["Pd 0.00 0.00 1.44", "Zr -1.84 1.06 -0.20", "S -1.89 -1.09 -1.58", "S -1.79 3.10 1.40", "S -3.75 2.17 -1.45", "Zr 0.00 -2.12 -0.20", "S 1.79 -3.10 1.40", "S 0.00 -4.33 -1.45", "Zr 1.84 1.06 -0.20", "S 3.58 0.00 1.40", "S 1.89 -1.09 -1.58", "Zr 0.00 4.24 -0.02", "S 1.79 3.10 1.40", "S 0.00 2.18 -1.58", "S -1.87 5.31 -1.42", "Zr 3.68 -2.12 -0.02", "S 3.67 -4.28 -1.42", "S 5.54 -1.04 -1.42", "S 3.75 2.17 -1.45", "S 1.87 5.31 -1.42", "S -3.58 0.00 1.40", "S -5.54 -1.04 -1.42", "Zr -3.67 -2.12 -0.02", "S -1.79 -3.10 1.40", "S -3.67 -4.27 -1.42"], "landing_from_below": ["Pd 0.00 0.00 -1.81", "Zr -2.10 1.21 -0.38", "S -2.00 -1.15 -1.58", "S -1.84 3.04 1.35", "S -3.85 2.23 -1.62", "Zr 0.00 -2.42 -0.38", "S 1.71 -3.11 1.35", "S 0.00 -4.45 -1.62", "Zr 2.10 1.21 -0.38", "S 3.55 0.07 1.35", "S 2.00 -1.15 -1.58", "Zr 0.00 4.25 0.05", "S 1.84 3.04 1.35", "S 0.00 2.31 -1.58", "S -1.86 5.35 -1.37", "Zr 3.68 -2.13 0.05", "S 3.71 -4.28 -1.37", "S 5.56 -1.07 -1.37", "S 3.85 2.23 -1.62", "S 1.86 5.35 -1.37", "S -3.55 0.07 1.35", "S -5.56 -1.07 -1.37", "Zr -3.68 -2.13 0.05", "S -1.71 -3.11 1.35", "S -3.71 -4.28 -1.37"], "top_of_the_path": ["Pd 0.00 0.00 -0.17", "Zr -2.24 1.29 -0.29", "S -1.86 -1.08 -1.43", "S -1.88 3.12 1.38", "S -3.93 2.27 -1.64", "Zr 0.00 -2.58 -0.29", "S 1.76 -3.19 1.38", "S 0.00 -4.54 -1.64", "Zr 2.24 1.29 -0.29", "S 3.64 0.07 1.38", "S 1.86 -1.08 -1.43", "Zr 0.00 4.25 0.07", "S 1.88 3.12 1.38", "S 0.00 2.15 -1.43", "S -1.84 5.33 -1.39", "Zr 3.68 -2.13 0.07", "S 3.70 -4.26 -1.39", "S 5.53 -1.07 -1.39", "S 3.93 2.27 -1.64", "S 1.84 5.33 -1.39", "S -3.64 0.07 1.38", "S -5.53 -1.07 -1.39", "Zr -3.68 -2.13 0.07", "S -1.76 -3.19 1.38", "S -3.70 -4.25 -1.39"]}, "run_times": ["relaxation with r²SCAN+rVV10 in our DFT code (3 atoms): 7 s on 8 vCPUs (AMD EPYC).", "starting structures, relaxed by the learned potential PET-MAD-S 1.6 (47 atoms): 32 s on 4 vCPUs (AMD EPYC).", "r²SCAN+rVV10 relaxations in our DFT code, with searches for lower electronic states, 22 runs (47 to 48 atoms): 45 to 169 s each on 16 vCPUs (AMD EPYC).", "a search for resting places and paths, by the learned potential PET-MAD-S 1.6 (48 atoms): 453 s on 8 vCPUs (AMD EPYC).", "r²SCAN+rVV10 climbing elastic band in our DFT code, with a search for lower electronic states at its top (48 atoms): 194 s on 16 vCPUs (AMD EPYC).", "single points in our DFT code, with searches for lower electronic states, by r²SCAN+rVV10, rev-vdW-DF2, RPBE, 5 runs (1 to 48 atoms): 144 to 970 s each on 16 vCPUs (AMD EPYC).", "HSE06+rVV10 single point in our DFT code, started from r²SCAN+rVV10's, with searches for lower electronic states, 5 runs (1 to 48 atoms): 20 to 39 s each on one H200.", "single points in our DFT code, with searches for lower electronic states, by r²SCAN+rVV10 (47 atoms): 65 s on 16 vCPUs (AMD EPYC).", "r²SCAN+rVV10 relaxation of the solid metal in our DFT code (1 atoms): 17 s on 8 vCPUs (AMD EPYC)."]}